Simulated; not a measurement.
{"formula": "BiXeF9", "space_group": "P-1", "property": "band gap under pressure", "method": {"name": "r²SCAN+rVV10, from cells of slightly less and more volume with the shape and atoms relaxed, at 0 K", "program": "dft", "known_error": "In our tests of r²SCAN on nine mostly stiff crystals without moments, the gap's dE/d ln V was on average 1.0 eV from the measured one and its dE/dP 7 meV per GPa, though a soft crystal's error per GPa can be many times that."}, "notes": ["Its molecules, chains or layers are only weakly bound to one another, so the modulus, and any slope per GPa, is rough.", "The slopes leave out spin–orbit coupling, which can change them.", "The remaining notes are on the crystal's structure and ground state.", "In a crystal of molecules, the gap in r²SCAN+rVV10 was typically 35 to 45% narrower than by G₀W₀ in our tests."], "structure": {"cell": {"a": 5.577, "b": 7.603, "c": 8.413, "alpha": 79.42, "beta": 69.84, "gamma": 85.88}, "sites": [["Bi", "2i", 0.2082, 0.3445, 0.245], ["Xe", "2i", 0.3037, 0.1676, 0.7144], ["F", "2i", 0.0146, 0.7954, 0.1067], ["F", "2i", 0.0687, 0.1159, 0.2337], ["F", "2i", 0.1418, 0.5527, 0.6752], ["F", "2i", 0.1313, 0.2274, 0.5138], ["F", "2i", 0.269, 0.4441, 0], ["F", "2i", 0.3287, 0.5512, 0.3105], ["F", "2i", 0.3634, 0.8804, 0.4467], ["F", "2i", 0.454, 0.1154, 0.8864], ["F", "2i", 0.4556, 0.7782, 0.787]], "relaxed_in": "r²SCAN+rVV10", "starting_structure": "a measured one from the Crystallography Open Database"}, "values": {"gap_slope_with_pressure_meV_per_GPa": -56.4, "gap_slope_with_log_volume_eV": 1.02, "least_direct_gap_slope_with_log_volume_eV": 1.09, "hydrostatic_bulk_modulus_GPa": 18.2}, "ground_state": {"method": "r²SCAN+rVV10", "program": "dft", "energy_above_hull_meV_per_atom": 41, "band_gap_eV": 2.67, "band_gap_with_spin_orbit_eV": 2.73, "magnetic_order": "none"}, "notes_on_the_results": {"notes": ["With 2% less and more volume (steps of 0.02 in ln V), and the shape and atoms relaxed, the pressure changes by +0.40 and −0.33 GPa, which is a bulk modulus of 18.2 GPa. Each 1% of volume changes a by 0.41%, b by 0.22% and c by 0.27%, and the angles too.", "The r²SCAN+rVV10 gap changes by −21 meV when squeezed and by +20 meV when stretched, so dE/d ln V is 1.02 eV and dE/dP is −56.4 meV per GPa.", "The least direct gap changes by −22 meV when squeezed and by +22 meV when stretched, so its dE/d ln V is 1.09 eV and its dE/dP is −59.9 meV per GPa.", "The remaining notes are on the crystal's structure and ground state.", "Its volume ends 9% smaller than in the measured structure from which it began. The calculation leaves out thermal and zero-point expansion."]}, "run_times": {"this_property": ["r²SCAN+rVV10 relaxation in a fixed cell, 11 runs (22 atoms, 128 k-points): from 26 s (5 steps) to 3.6 min (6 steps) on 16 vCPUs, summing to 14 min.", "r²SCAN+rVV10 single point with band energies, 3 runs (22 atoms, 36 k-points): from 11 s (bands at 74 k-points) to 27 s (bands at 63 k-points) on 16 vCPUs, summing to 60 s.", "Together these used 4.0 vCPU-hours."]}}